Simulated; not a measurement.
{"formula": "CuAlTe2", "space_group": "Pm", "property": "effective masses", "method": {"name": "r²SCAN+rVV10 without spin–orbit coupling or phonons, as the bare bands' conductivity masses, averaged over each edge's carriers at 300 K", "program": "The DFT code and BoltzTraP2 26.3.1", "known_error": "In our tests against HSE06 with spin–orbit coupling, r²SCAN's mean masses were 8% off for the electrons of 12 semiconductors and 13% off for the holes of nine, which were mostly too light."}, "notes": ["The layers lie in the ab plane.", "A carrier's mass is the harmonic mean over directions.", "The distance to the next band is the least at one k-point, among the states within 0.1 eV of the edge.", "Spin–orbit coupling on its heavy atoms can change the masses markedly.", "Coordinates of k are in the reciprocal axes of the conventional cell.", "The remaining notes are on the crystal's structure and ground state.", "r²SCAN+rVV10 puts Cu's and Ag's filled d levels too high, so such a compound's gap is typically 0.6 to 1.1 eV too narrow, and can close.", "With spin–orbit coupling a gap in r²SCAN+rVV10 is usually too narrow, so it needn't be nearer the real one than the gap without."], "values": {"electron_mass_mₑ": 0.49, "electron_masses_by_direction_mₑ": {"at 34° from c": 0.33, "along b": 0.59, "at 34° from the normal to the bc plane": 0.74}, "electron_mass_within_layers_mₑ": 0.55, "electron_density_of_states_mass_mₑ": 0.67, "effective_density_of_conduction_states_at_300_K_per_cm3": 1.4e+19, "conduction_bottom_at": "zone-boundary point k = (0.5, 0.5, 0)", "distance_to_the_next_conduction_band_eV": 0.45, "hole_mass_mₑ": 0.41, "hole_masses_by_direction_mₑ": {"along b": 0.17, "at 3° from c": 0.85, "at 3° from the normal to the bc plane": 3.2}, "hole_mass_within_layers_mₑ": 0.33, "hole_density_of_states_mass_mₑ": 0.9, "effective_density_of_valence_states_at_300_K_per_cm3": 2.1e+19, "valence_top_at": "Γ", "distance_to_the_next_valence_band_eV": 0.04}, "structure": {"cell": {"a": 4.091, "b": 4.085, "c": 6.309, "beta": 90.81}, "sites": [["Cu", "1a", 0, 0, 0], ["Al", "1b", 0.4561, 0.5, 0.9987], ["Te", "1a", 0.4845, 0, 0.7301], ["Te", "1b", 0.9565, 0.5, 0.2677]], "relaxed_in": "r²SCAN+rVV10", "starting_structure": "a calculated one from the Alexandria database"}, "ground_state": {"method": "r²SCAN+rVV10", "program": "dft", "energy_above_hull_meV_per_atom": 55, "magnetic_order": "none"}, "notes_on_the_results": {"notes": ["The remaining notes are on the crystal's structure and ground state.", "The crystal lies 55 meV per atom above another structure of this formula, a measured one (COD 1542203) in space group I-42d."]}, "run_times": {"this_property": ["r²SCAN+rVV10 single point with band energies, 6 runs (4 atoms, 90 k-points): from 6 s (bands at 1 k-point) to 22 s (bands at 278 k-points) on 4 vCPUs (AMD EPYC), summing to 82 s.", "BoltzTraP2, band interpolation and Boltzmann transport (4 atoms, 4 bands, 653 irreducible k-points): 7 s on 4 vCPUs (AMD EPYC).", "Together these used 5.9 vCPU-minutes."]}}